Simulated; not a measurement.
{"series": "The ions of Zr(OMe)X, in the gas", "what_changes": "the ligand X", "about": "These values are gathered from the members' own records, and the series may have further members that aren't given here. A pair of members is compared in the methods that have both. The methods disagree on it if two put it in opposite orders, each by more than any stated margin, and it's otherwise too close to tell if one is within that margin. Signs are counted likewise. A percentage is null where the mean size is within the margin. Agreement between methods doesn't show that they're right.", "quantities": [{"quantity": "the vertical ionisation energy, in eV", "methods_and_checks": ["Single points in PySCF, in a triple-zeta basis with diffuse functions (quadruple zeta for CCSD(T)), on ωB97X-D3(BJ) structures, with a shared spin–orbit shift and, unless the value is vertical, zero-point energy. A member may never have been made. The check that follows covers only the members that are marked as within it. On 24 measured vertical ionisation energies of transition metals' compounds (d⁰ and d¹⁰ halides and oxides, metallocenes and two carbonyls), ωB97M-V is off by a mean of 0.22 eV (2.3%), which passes the limit of 5% that was set beforehand, as do its trends."], "members": [{"member": "Zr(MeCp)(OMe) (X = MeCp, methylcyclopentadienyl)", "ωB97M-V": 5.51, "PBE0-D3(BJ)": 5.65, "r²SCAN-D4": 5.77, "B2GP-PLYP-D3(BJ)": 5.63, "CCSD(T)": 5.73}, {"member": "ZrMe(OMe) (X = Me)", "note": "The methods disagree on the spin of ZrMe(OMe): the singlet is lower in ωB97M-V, by up to 0.04 eV. The relaxed ZrMe(OMe) is taken as the triplet in every method.", "ωB97M-V": 6.14, "PBE0-D3(BJ)": 6.23, "r²SCAN-D4": 6.22, "B2GP-PLYP-D3(BJ)": 6.16, "CCSD(T)": 6.2}, {"member": "ZrCl(OMe) (X = Cl)", "note": "The lowest state of ZrCl(OMe)⁺ at the neutral's structure differs from the neutral's by more than one electron's orbital, so a spectrum's first strong band may be another's. The singlet of ZrCl(OMe) lies too close to its triplet to be sure of its spin.", "ωB97M-V": 6.68, "PBE0-D3(BJ)": 6.81, "r²SCAN-D4": 6.84, "B2GP-PLYP-D3(BJ)": 6.76, "CCSD(T)": 6.84}, {"member": "Zr(OMe)2 (X = OMe, methoxo)", "note": "The methods disagree on the spin of Zr(OMe)2: the triplet is lower in PBE0-D3(BJ) and r²SCAN-D4, by up to 0.05 eV. The relaxed Zr(OMe)2 is taken as the singlet in every method. In ωB97M-V, Zr(OMe)2 is a mixture of spins (⟨S²⟩ is 0.52, against 0.00 for a pure singlet), and no energy is corrected for that.", "ωB97M-V": 5.98, "PBE0-D3(BJ)": 5.9, "r²SCAN-D4": 5.86, "B2GP-PLYP-D3(BJ)": 5.9, "CCSD(T)": 6.04}], "agreement": {"margin": 0.05, "all methods": {"on_each_member's_sign": {"agree": 4, "disagree": 0}, "on_each_pair's_order": {"agree": 6, "disagree": 0}}, "PBE0-D3(BJ) against ωB97M-V": {"on_each_member's_sign": {"agree": 4, "disagree": 0}, "on_each_pair's_order": {"agree": 6, "disagree": 0}, "mean_difference": 0.07, "mean_absolute_difference_as_percent_of_the_mean_size": 1.8, "mean_absolute_difference_in_changes_between_members_as_percent_of_their_mean_size": 19.1}, "r²SCAN-D4 against ωB97M-V": {"on_each_member's_sign": {"agree": 4, "disagree": 0}, "on_each_pair's_order": {"agree": 6, "disagree": 0}, "mean_difference": 0.095, "mean_absolute_difference_as_percent_of_the_mean_size": 2.6, "mean_absolute_difference_in_changes_between_members_as_percent_of_their_mean_size": 33.2}, "B2GP-PLYP-D3(BJ) against ωB97M-V": {"on_each_member's_sign": {"agree": 4, "disagree": 0}, "on_each_pair's_order": {"agree": 6, "disagree": 0}, "mean_difference": 0.035, "mean_absolute_difference_as_percent_of_the_mean_size": 1.2, "mean_absolute_difference_in_changes_between_members_as_percent_of_their_mean_size": 18.0}, "CCSD(T) against ωB97M-V": {"on_each_member's_sign": {"agree": 4, "disagree": 0}, "on_each_pair's_order": {"agree": 6, "disagree": 0}, "mean_difference": 0.125, "mean_absolute_difference_as_percent_of_the_mean_size": 2.1, "mean_absolute_difference_in_changes_between_members_as_percent_of_their_mean_size": 15.8}}}, {"quantity": "the adiabatic ionisation energy, in eV", "methods_and_checks": ["Single points in PySCF, in a triple-zeta basis with diffuse functions (quadruple zeta for CCSD(T)), on ωB97X-D3(BJ) structures, with a shared spin–orbit shift and, unless the value is vertical, zero-point energy. A member may never have been made. Each ion has the lowest form that any start reached. Other isomers weren't searched for, and may lie lower. The check that follows covers only the members that are marked as within it. On 23 measured adiabatic ionisation energies of transition metals' compounds (small oxides, carbonyls, Cp compounds and three monofluorides), ωB97M-V is off by a mean of 0.22 eV (2.9%), which passes the limit of 5% that was set beforehand, as do its trends."], "members": [{"member": "Zr(MeCp)(OMe) (X = MeCp, methylcyclopentadienyl)", "ωB97M-V": 5.47, "PBE0-D3(BJ)": 5.59, "r²SCAN-D4": 5.71, "B2GP-PLYP-D3(BJ)": 5.59, "CCSD(T)": 5.68}, {"member": "ZrMe(OMe) (X = Me)", "note": "The methods disagree on the spin of ZrMe(OMe): the singlet is lower in ωB97M-V, by up to 0.04 eV. The relaxed ZrMe(OMe) is taken as the triplet in every method.", "ωB97M-V": 5.83, "PBE0-D3(BJ)": 5.87, "r²SCAN-D4": 5.85, "B2GP-PLYP-D3(BJ)": 5.78, "CCSD(T)": 5.84}, {"member": "ZrCl(OMe) (X = Cl)", "note": "The singlet of ZrCl(OMe) lies too close to its triplet to be sure of its spin.", "ωB97M-V": 6.4, "PBE0-D3(BJ)": 6.44, "r²SCAN-D4": 6.41, "B2GP-PLYP-D3(BJ)": 6.41, "CCSD(T)": 6.45}, {"member": "Zr(OMe)2 (X = OMe, methoxo)", "note": "The methods disagree on the spin of Zr(OMe)2: the triplet is lower in PBE0-D3(BJ) and r²SCAN-D4, by up to 0.05 eV. The relaxed Zr(OMe)2 is taken as the singlet in every method. In ωB97M-V, Zr(OMe)2 is a mixture of spins (⟨S²⟩ is 0.52, against 0.00 for a pure singlet), and no energy is corrected for that.", "ωB97M-V": 5.78, "PBE0-D3(BJ)": 5.68, "r²SCAN-D4": 5.64, "B2GP-PLYP-D3(BJ)": 5.66, "CCSD(T)": 5.81}], "agreement": {"margin": 0.05, "all methods": {"on_each_member's_sign": {"agree": 4, "disagree": 0}, "on_each_pair's_order": {"agree": 4, "disagree": 1, "too_close_to_tell": 1}}, "PBE0-D3(BJ) against ωB97M-V": {"on_each_member's_sign": {"agree": 4, "disagree": 0}, "on_each_pair's_order": {"agree": 5, "disagree": 0, "too_close_to_tell": 1}, "mean_difference": 0.025, "mean_absolute_difference_as_percent_of_the_mean_size": 1.3, "mean_absolute_difference_in_changes_between_members_as_percent_of_their_mean_size": 23.2}, "r²SCAN-D4 against ωB97M-V": {"on_each_member's_sign": {"agree": 4, "disagree": 0}, "on_each_pair's_order": {"agree": 4, "disagree": 1, "too_close_to_tell": 1}, "mean_difference": 0.0325, "mean_absolute_difference_as_percent_of_the_mean_size": 1.7, "mean_absolute_difference_in_changes_between_members_as_percent_of_their_mean_size": 40.5}, "B2GP-PLYP-D3(BJ) against ωB97M-V": {"on_each_member's_sign": {"agree": 4, "disagree": 0}, "on_each_pair's_order": {"agree": 5, "disagree": 0, "too_close_to_tell": 1}, "mean_difference": -0.01, "mean_absolute_difference_as_percent_of_the_mean_size": 1.3, "mean_absolute_difference_in_changes_between_members_as_percent_of_their_mean_size": 27.5}, "CCSD(T) against ωB97M-V": {"on_each_member's_sign": {"agree": 4, "disagree": 0}, "on_each_pair's_order": {"agree": 5, "disagree": 0, "too_close_to_tell": 1}, "mean_difference": 0.075, "mean_absolute_difference_as_percent_of_the_mean_size": 1.3, "mean_absolute_difference_in_changes_between_members_as_percent_of_their_mean_size": 21.8}}}, {"quantity": "the adiabatic electron affinity, in eV", "methods_and_checks": ["Single points in PySCF, in a triple-zeta basis with diffuse functions (quadruple zeta for CCSD(T)), on ωB97X-D3(BJ) structures, with a shared spin–orbit shift and, unless the value is vertical, zero-point energy. A member may never have been made. Each ion has the lowest form that any start reached. Other isomers weren't searched for, and may lie lower. The check that follows covers only the members that are marked as within it. On 36 measured adiabatic electron affinities of transition metals' compounds (mostly oxides and carbonyls, with only two halides), ωB97M-V is off by a mean of 0.20 eV (9.8%), which passes the limit of 12% that was set beforehand, as do its trends."], "members": [{"member": "Zr(MeCp)(OMe) (X = MeCp, methylcyclopentadienyl)", "note": "The methods disagree on the spin of Zr(MeCp)(OMe)⁻: the quartet is lower in PBE0-D3(BJ), by up to 0.03 eV. The relaxed Zr(MeCp)(OMe)⁻ is taken as the doublet in every method. In the reference determinant of CCSD(T), Zr(MeCp)(OMe)⁻ is a mixture of spins (⟨S²⟩ is 0.92, against 0.75 for a pure doublet), which makes CCSD(T) and B2GP-PLYP-D3(BJ) less sure.", "ωB97M-V": 0.42, "PBE0-D3(BJ)": 0.29, "r²SCAN-D4": 0.35, "B2GP-PLYP-D3(BJ)": 0.22, "CCSD(T)": 0.48}, {"member": "ZrMe(OMe) (X = Me)", "note": "The methods disagree on the spin of ZrMe(OMe): the singlet is lower in ωB97M-V, by up to 0.04 eV. The relaxed ZrMe(OMe) is taken as the triplet in every method. In the reference determinant of B2GP-PLYP-D3(BJ), ZrMe(OMe)⁻ is a mixture of spins (⟨S²⟩ is 0.96, against 0.75 for a pure doublet), which makes B2GP-PLYP-D3(BJ) less sure.", "ωB97M-V": 0.69, "PBE0-D3(BJ)": 0.53, "r²SCAN-D4": 0.52, "B2GP-PLYP-D3(BJ)": 0.61, "CCSD(T)": 0.82}, {"member": "ZrCl(OMe) (X = Cl)", "note": "The singlet of ZrCl(OMe) lies too close to its triplet to be sure of its spin.", "ωB97M-V": 1.12, "PBE0-D3(BJ)": 0.88, "r²SCAN-D4": 0.77, "B2GP-PLYP-D3(BJ)": 1.05, "CCSD(T)": 1.17}, {"member": "Zr(OMe)2 (X = OMe, methoxo)", "note": "The methods disagree on the spin of Zr(OMe)2: the triplet is lower in PBE0-D3(BJ) and r²SCAN-D4, by up to 0.05 eV. The relaxed Zr(OMe)2 is taken as the singlet in every method. In ωB97M-V, Zr(OMe)2 is a mixture of spins (⟨S²⟩ is 0.52, against 0.00 for a pure singlet), and no energy is corrected for that.", "ωB97M-V": 0.63, "PBE0-D3(BJ)": 0.57, "r²SCAN-D4": 0.54, "B2GP-PLYP-D3(BJ)": 0.65, "CCSD(T)": 0.69}], "agreement": {"margin": 0.05, "all methods": {"on_each_member's_sign": {"agree": 4, "disagree": 0}, "on_each_pair's_order": {"agree": 5, "disagree": 0, "too_close_to_tell": 1}}, "PBE0-D3(BJ) against ωB97M-V": {"on_each_member's_sign": {"agree": 4, "disagree": 0}, "on_each_pair's_order": {"agree": 5, "disagree": 0, "too_close_to_tell": 1}, "mean_difference": -0.148, "mean_absolute_difference_as_percent_of_the_mean_size": 20.6, "mean_absolute_difference_in_changes_between_members_as_percent_of_their_mean_size": 26.4}, "r²SCAN-D4 against ωB97M-V": {"on_each_member's_sign": {"agree": 4, "disagree": 0}, "on_each_pair's_order": {"agree": 5, "disagree": 0, "too_close_to_tell": 1}, "mean_difference": -0.17, "mean_absolute_difference_as_percent_of_the_mean_size": 23.8, "mean_absolute_difference_in_changes_between_members_as_percent_of_their_mean_size": 42.6}, "B2GP-PLYP-D3(BJ) against ωB97M-V": {"on_each_member's_sign": {"agree": 4, "disagree": 0}, "on_each_pair's_order": {"agree": 5, "disagree": 0, "too_close_to_tell": 1}, "mean_difference": -0.0825, "mean_absolute_difference_as_percent_of_the_mean_size": 12.9, "mean_absolute_difference_in_changes_between_members_as_percent_of_their_mean_size": 31.0}, "CCSD(T) against ωB97M-V": {"on_each_member's_sign": {"agree": 4, "disagree": 0}, "on_each_pair's_order": {"agree": 6, "disagree": 0}, "mean_difference": 0.075, "mean_absolute_difference_as_percent_of_the_mean_size": 10.5, "mean_absolute_difference_in_changes_between_members_as_percent_of_their_mean_size": 11.1}}}, {"quantity": "the peak of the total cross section for ionisation by electrons, in Å²", "methods_and_checks": ["The binary-encounter-Bethe (BEB) model, on PySCF's Hartree–Fock orbitals with its threshold moved to DFT's ionisation energy, or on G₀W₀'s levels from ωB97X-D3(BJ). Both have core potentials beyond Ne. On 1 measured peak cross section of a transition metal's compound, BEB on Hartree–Fock's levels is off by 0.30 Å² (2.0%), but that is too few to judge."], "members": [{"member": "Zr(MeCp)(OMe) (X = MeCp, methylcyclopentadienyl)", "BEB on Hartree–Fock's levels": 23.2, "BEB on G₀W₀'s levels": 26.6}, {"member": "ZrMe(OMe) (X = Me)", "note": "The methods disagree on the spin of ZrMe(OMe): the singlet is lower in ωB97M-V, by up to 0.04 eV. The relaxed ZrMe(OMe) is taken as the triplet in every method.", "BEB on Hartree–Fock's levels": 13.3, "BEB on G₀W₀'s levels": 14.9}, {"member": "ZrCl(OMe) (X = Cl)", "note": "The singlet of ZrCl(OMe) lies too close to its triplet to be sure of its spin.", "BEB on Hartree–Fock's levels": 12.4, "BEB on G₀W₀'s levels": 14.1}, {"member": "Zr(OMe)2 (X = OMe, methoxo)", "note": "The methods disagree on the spin of Zr(OMe)2: the triplet is lower in PBE0-D3(BJ) and r²SCAN-D4, by up to 0.05 eV. The relaxed Zr(OMe)2 is taken as the singlet in every method. In ωB97M-V, Zr(OMe)2 is a mixture of spins (⟨S²⟩ is 0.52, against 0.00 for a pure singlet), and no energy is corrected for that.", "BEB on Hartree–Fock's levels": 14.2, "BEB on G₀W₀'s levels": 16.0}], "agreement": {"BEB on G₀W₀'s levels against BEB on Hartree–Fock's levels": {"on_each_member's_sign": {"agree": 4, "disagree": 0}, "on_each_pair's_order": {"agree": 6, "disagree": 0}, "mean_difference": 2.13, "mean_absolute_difference_as_percent_of_the_mean_size": 13.5, "mean_absolute_difference_in_changes_between_members_as_percent_of_their_mean_size": 16.5}}}, {"quantity": "the mean static electronic polarisability, in Å³", "methods_and_checks": ["ωB97M-V without its VV10 term, in PySCF, with all electrons in x2c-TZVPPall and diffuse functions. The polarisability is the electronic part alone, from the dipole in small static fields. The check that follows covers only the members that are marked as within it. On 16 measured polarisabilities (of hydrides, halides, three metallocenes and OsO4), ωB97M-V is off by a mean of 0.31 Å³ (3.6%), which passes the limit of 6% that was set beforehand, as do its trends."], "members": [{"member": "Zr(MeCp)(OMe) (X = MeCp, methylcyclopentadienyl)", "ωB97M-V": 21.9}, {"member": "ZrMe(OMe) (X = Me)", "note": "The methods disagree on the spin of ZrMe(OMe): the singlet is lower in ωB97M-V, by up to 0.04 eV. The relaxed ZrMe(OMe) is taken as the triplet in every method.", "ωB97M-V": 17.6}, {"member": "ZrCl(OMe) (X = Cl)", "note": "The singlet of ZrCl(OMe) lies too close to its triplet to be sure of its spin.", "ωB97M-V": 15.9}, {"member": "Zr(OMe)2 (X = OMe, methoxo)", "note": "The methods disagree on the spin of Zr(OMe)2: the triplet is lower in PBE0-D3(BJ) and r²SCAN-D4, by up to 0.05 eV. The relaxed Zr(OMe)2 is taken as the singlet in every method. In ωB97M-V, Zr(OMe)2 is a mixture of spins (⟨S²⟩ is 0.52, against 0.00 for a pure singlet), and no energy is corrected for that.", "ωB97M-V": 18.2}]}]}